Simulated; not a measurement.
{"formula": "Pt", "space_group": "I4/mmm", "property": "Bader charges", "method": {"name": "r²SCAN, with Bader's analysis of the density", "program": "our DFT code", "known_error": "In our tests on over 100 crystals, our DFT code's and VASP's mean charges of an element differed by 0.01 e in the median, and by about 0.3 e at most, in perchlorates, where our DFT code's match a calculation with all the electrons."}, "notes": ["Sites are numbered by element in the order of the structure's list, and are given only where an element's atoms differ by 0.05 e or more.", "A Bader charge is not an oxidation state: in a salt it's usually smaller, and in an alloy it also counts how the atoms share the space.", "Our own script averages the atoms' charges, and gives any maximum of the density on a bond between two like atoms of a non-metal or metalloid to those atoms.", "Electrons between the atoms, as in an electride, count as an atom's unless the density has a maximum there.", "The values leave out spin–orbit coupling."], "caution": "The crystal's structure or ground state is in some doubt; see the notes after the results.", "values": {"mean_charges_e": {"Pt": 0.0}, "charges_of_unlike_sites_e": {"Pt1": 0.03, "Pt2": -0.03}, "mean_basin_volumes_Å3": {"Pt": 16.3}}, "structure": {"cell": {"a": 8.2, "c": 3.873}, "sites": [["Pt", "8h", 0.34, 0.34, 0], ["Pt", "8i", 0.3249, 0, 0]], "relaxed_in": "r²SCAN", "starting_structure": "a calculated one from the Alexandria database"}, "ground_state": {"method": "r²SCAN", "program": "our DFT code", "energy_above_hull_meV_per_atom": 79, "magnetic_order": "none"}, "repeats": [{"of": "Bader's analysis", "report": ["The program critic2 divided VASP's r²SCAN density of our DFT code's structure among the atoms by Bader's method.", "Bader charges, in e, as each element's mean: Pt +0.00.", "Where an element's atoms differ, their charges by site are: Pt1 +0.03 and Pt2 −0.03."]}], "notes_on_the_results": {"notes": ["The remaining notes are on the crystal's structure and ground state.", "Another structure of this formula, a measured one (COD 4334349) in space group Fm-3m, lies 78 meV per atom below the crystal."]}, "run_times": {"this_property": ["Our DFT code, r²SCAN single point with Bader charges (8 atoms, 648 k-points): 39 s on 4 vCPUs (Intel Xeon)."]}}